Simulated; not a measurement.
{"formula": "Zr8C3N2", "space_group": "C2/m", "property": "core-level binding energy in X-ray photoemission", "of": {"line": "C 1s"}, "method": {"name": "HSE06 without the valence electrons' spin–orbit coupling, with a core electron lifted to the Fermi level on one atom in a supercell of 52 atoms, and the valence electrons relaxed (ΔSCF)", "program": "dft", "known_error": "In our tests without moments, this calculation in HSE06 missed 25 measured lines of B to Ti by 0.45 eV on average, mostly on the low side."}, "notes": ["The sites of C are numbered as the structure lists them, and a value without a site is the mean over its atoms.", "The energies are the calculation's own, with no measured line to set their scale. In the supercell, the DFT code's search for a lower state of the electrons was off. Satellites, vibrations and surfaces are left out."], "values": {"binding_energy_from_the_fermi_level_eV": 281.81, "binding_energy_from_the_fermi_level_by_site_eV": {"C1": 281.64, "C2": 281.89}, "counted_from": "the Fermi level"}, "structure": {"cell": {"a": 11.428, "b": 6.597, "c": 5.742, "beta": 109.82}, "sites": [["Zr", "4i", 0.1203, 0, 0.7411], ["Zr", "4i", 0.3761, 0, 0.2734], ["Zr", "8j", 0.1249, 0.2419, 0.2638], ["C", "2a", 0, 0, 0], ["C", "4h", 0, 0.2507, 0.5], ["N", "4i", 0.2501, 0, 0.5012]], "relaxed_in": "r²SCAN", "starting_structure": "a calculated one from the Alexandria database"}, "ground_state": {"method": "r²SCAN", "program": "dft", "energy_above_hull_meV_per_atom": 27, "magnetic_order": "none"}, "notes_on_the_results": {"notes": ["The same calculation in plain r²SCAN gives a mean of 282.02 eV. Part of that difference is the core's own, and alike in all of the element's crystals."]}, "run_times": {"this_property": ["HSE06 single point (13 atoms, 135 k-points): 28 s on 16 vCPUs (AMD EPYC).", "HSE06 ΔSCF core-level binding energy from a ground state and a spin-polarised core-hole run, 2 runs (52 atoms, 32 k-points): 32 min each on 32 vCPUs (Intel Xeon).", "r²SCAN single point (13 atoms, 128 k-points): 43 s on 4 vCPUs (Intel Xeon).", "r²SCAN ΔSCF core-level binding energy from a ground state and a spin-polarised core-hole run, 2 runs (52 atoms, 32 k-points): 51 s to 1.9 min each on 16 vCPUs (AMD EPYC).", "Together these used 35 vCPU-hours."]}}